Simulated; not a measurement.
{"material": "Al₀.₇₅Ga₀.₂₅N/AlN on AlN(10−10)", "family": "junctions of wurtzite nitrides and oxides", "design": {"substrate": "AlN", "face": "10-10", "first": "Al0.75Ga0.25N", "second": "AlN"}, "junction": "Al₀.₇₅Ga₀.₂₅N/AlN on AlN(10−10)", "substrate": "AlN", "face": "10-10", "method": "VASP. Each layer is strained to the substrate's lattice and relaxed in r²SCAN+rVV10. Its band edges are HSE06's, plus the shift that spin–orbit coupling gives the valence edge in r²SCAN. A superlattice of the two, relaxed in r²SCAN, lines them up. An alloy's conduction edge is the centre of its lowest unfolded valley.", "check_against_measurements": {"summary": "Against ten measured wurtzite junctions, all with GaN or ZnO as one side, changes in the barrier for holes were worse than predicting none. That comes from ScAlN on GaN, which missed a second-hand value (Jin et al., 2020, as quoted by Lonergan et al., 2026) by 0.79 eV. Our DFT code gives the same barrier within 0.01, and the cause is unchecked. Scandium was left out of these rules after that was seen. The other nine missed by 0.07 on average, where their measured barriers average only 0.11 and none is over 0.25, so they miss the bar too. Of four barriers for electrons, two came out at about half the measured value, and one at over twice it. Larger barriers are unchecked, and the gaps weren't scored.", "properties": {"barrier for electrons": {"bar": "missed, with only four measured junctions against the six needed, which were 0.18 eV off on barriers that average 0.33", "least_change_taken_as_resolved": "0.35 eV"}, "barrier for holes": {"bar": "missed, with an error in a change of 0.25 eV, or 0.09 without one junction with scandium, where predicting no change has 0.17 and the bar is half of that", "least_change_taken_as_resolved": "0.35 eV"}}, "failed": {"barrier for holes, counting one junction with scandium, which was then left out of the family": "an error in a change of 0.25 eV, against a bar of 0.09 and 0.17 for predicting no change"}}, "limits": "The atoms are at rest and the interfaces abrupt. Each layer is taken as coherent and uniform, whether or not it could be grown so. This method's gaps are mostly too small, by up to about 0.3 eV in cubic III–V compounds, 0.5 in cubic II–VI ones and 0.9 in ZnO, so it can close a narrow gap that is really open. An alloy's small cell can split its top valence bands without any strain, which lifts its valence edge. The small cell also mixes the valleys, so the conduction edge can lie 0.3 eV above the cell's lowest level, and is then uncertain by about 0.1.", "definition": "A barrier is the step in energy that a carrier meets in passing from the first layer into the second, as the mean of the superlattice's two interfaces. For electrons it is the second layer's conduction edge less the first's, and for holes the first layer's valence edge less the second's.", "barriers_eV": {"HSE06": {"electrons": 0.396, "holes": 0.25}, "HSE06 with spin–orbit coupling": {"electrons": 0.396, "holes": 0.251}}, "alignment_as_calculated": "of type I, with both carriers in the first layer, though its smaller barrier is near enough to zero for the method's error to change the type", "first_layer": {"material": "Al0.75Ga0.25N", "cell": "one special quasirandom structure of 32 atoms", "unstrained_a_by_Vegards_law_A": 3.122, "mean_strain_in_plane_percent": -0.85, "strain_along_growth_axis_percent": 0.49, "mean_tensile_stress_in_plane_GPa": -3.9, "mean_bond_lengths_A": {"Al–N": 1.883, "Ga–N": 1.934}, "band_gap_eV": {"HSE06": 4.99, "HSE06 with spin–orbit coupling": 4.989}, "HSE06_valleys_above_conduction_edge_eV": {"Γ": [0.0], "U": [1.06, 1.11, 1.06], "K": [1.35], "M": [1.73, 1.92, 1.74]}, "r2SCAN_splitting_of_top_two_valence_bands_by_strain_and_the_cells_low_symmetry_eV": 0.144, "structure_before_relaxing": {"cell_A": [[9.94, 0.0, 0.0], [0.0, 6.204, 0.0], [0.0, -3.102, 5.435]], "symbols": ["Al", "N", "Al", "N", "Al", "N", "Ga", "N", "Al", "N", "Al", "N", "Al", "N", "Al", "N", "Al", "N", "Ga", "N", "Al", "N", "Al", "N", "Al", "N", "Ga", "N", "Ga", "N", "Al", "N"], "positions_A": [[1.242, -0.0, 1.812], [3.106, -0.0, 1.812], [3.728, 1.551, 0.906], [0.621, 1.551, 0.906], [1.242, -1.551, 4.529], [3.106, -1.551, 4.529], [3.728, -0.0, 3.623], [0.621, -0.0, 3.623], [1.242, 3.102, 1.812], [3.106, 3.102, 1.812], [3.728, 4.653, 0.906], [0.621, 4.653, 0.906], [1.242, 1.551, 4.529], [3.106, 1.551, 4.529], [3.728, 3.102, 3.623], [0.621, 3.102, 3.623], [6.212, -0.0, 1.812], [8.076, -0.0, 1.812], [8.698, 1.551, 0.906], [5.591, 1.551, 0.906], [6.212, -1.551, 4.529], [8.076, -1.551, 4.529], [8.698, -0.0, 3.623], [5.591, -0.0, 3.623], [6.212, 3.102, 1.812], [8.076, 3.102, 1.812], [8.698, 4.653, 0.906], [5.591, 4.653, 0.906], [6.212, 1.551, 4.529], [8.076, 1.551, 4.529], [8.698, 3.102, 3.623], [5.591, 3.102, 3.623]]}, "structure_after_relaxing": {"cell_A": [[9.94, 0.0, 0.0], [0.0, 6.204, 0.0], [0.0, -3.102, 5.434]], "symbols": ["Al", "N", "Al", "N", "Al", "N", "Ga", "N", "Al", "N", "Al", "N", "Al", "N", "Al", "N", "Al", "N", "Ga", "N", "Al", "N", "Al", "N", "Al", "N", "Ga", "N", "Ga", "N", "Al", "N"], "positions_A": [[1.236, 0.002, 1.816], [3.112, 0.004, 1.777], [3.708, 1.552, 0.901], [0.687, 1.554, 0.902], [1.224, -1.553, 4.527], [3.102, -1.585, 4.555], [3.703, -0.002, 3.62], [0.644, -0.003, 3.614], [1.247, 3.1, 1.819], [3.134, 3.099, 1.819], [3.695, 4.652, 0.904], [0.7, 4.65, 0.905], [1.22, 1.553, 4.525], [3.105, 1.585, 4.551], [3.699, 3.104, 3.621], [0.641, 3.105, 3.611], [6.182, 0.001, 1.808], [8.062, -0.001, 1.855], [8.683, 1.553, 0.904], [5.605, 1.551, 0.895], [6.193, -1.556, 4.53], [8.083, -1.554, 4.495], [8.689, -0.006, 3.619], [5.636, -0.033, 3.6], [6.167, 3.102, 1.816], [8.05, 3.101, 1.859], [8.698, 4.649, 0.914], [5.582, 4.654, 0.936], [6.199, 1.558, 4.533], [8.142, 1.553, 4.498], [8.692, 3.107, 3.617], [5.578, 3.137, 3.601]]}}, "second_layer": {"material": "AlN", "cell": "four atoms", "unstrained_a_by_Vegards_law_A": 3.102, "mean_strain_in_plane_percent": 0.0, "strain_along_growth_axis_percent": 0.01, "mean_tensile_stress_in_plane_GPa": 0.0, "mean_bond_lengths_A": {"Al–N": 1.888}, "band_gap_eV": {"HSE06": 5.636, "HSE06 with spin–orbit coupling": 5.635}, "HSE06_valleys_above_conduction_edge_eV": {"Γ": [0.0], "U": [0.67, 0.67, 0.67], "K": [0.71], "M": [1.55, 1.55, 1.55]}, "r2SCAN_splitting_of_top_two_valence_bands_eV": 0.223, "structure_before_relaxing": {"cell_A": [[4.97, 0.0, 0.0], [0.0, 3.102, 0.0], [0.0, -1.551, 2.686]], "symbols": ["Al", "N", "Al", "N"], "positions_A": [[1.242, -0.0, 1.791], [3.106, -0.0, 1.791], [3.728, 1.551, 0.895], [0.621, 1.551, 0.895]]}, "structure_after_relaxing": {"cell_A": [[4.97, 0.0, 0.0], [0.0, 3.102, 0.0], [0.0, -1.551, 2.687]], "symbols": ["Al", "N", "Al", "N"], "positions_A": [[1.226, 0.0, 1.791], [3.123, -0.0, 1.791], [3.711, 1.551, 0.895], [0.638, 1.551, 0.896]]}}, "superlattice_before_relaxing": {"cell_A": [[9.94, 0.0, 0.0], [0.0, 6.204, 0.0], [0.0, 0.0, 21.615]], "symbols": ["Al", "N", "Al", "N", "Al", "N", "Ga", "N", "Al", "N", "Al", "N", "Al", "N", "Al", "N", "Al", "N", "Ga", "N", "Al", "N", "Al", "N", "Al", "N", "Ga", "N", "Ga", "N", "Al", "N", "Al", "N", "Al", "N", "Al", "N", "Ga", "N", "Al", "N", "Al", "N", "Al", "N", "Al", "N", "Al", "N", "Ga", "N", "Al", "N", "Al", "N", "Al", "N", "Ga", "N", "Ga", "N", "Al", "N", "Al", "N", "Al", "N", "Al", "N", "Al", "N", "Al", "N", "Al", "N", "Al", "N", "Al", "N", "Al", "N", "Al", "N", "Al", "N", "Al", "N", "Al", "N", "Al", "N", "Al", "N", "Al", "N", "Al", "N", "Al", "N", "Al", "N", "Al", "N", "Al", "N", "Al", "N", "Al", "N", "Al", "N", "Al", "N", "Al", "N", "Al", "N", "Al", "N", "Al", "N", "Al", "N", "Al", "N", "Al", "N"], "positions_A": [[1.236, 0.002, 1.816], [3.112, 0.004, 1.777], [3.708, 1.552, 0.901], [0.687, 1.554, 0.902], [1.224, 4.651, 4.527], [3.102, 4.619, 4.555], [3.703, 6.202, 3.62], [0.644, 6.201, 3.614], [1.247, 3.1, 1.819], [3.134, 3.099, 1.819], [3.695, 4.652, 0.904], [0.7, 4.65, 0.905], [1.22, 1.553, 4.525], [3.105, 1.585, 4.551], [3.699, 3.104, 3.621], [0.641, 3.105, 3.611], [6.182, 0.001, 1.808], [8.062, 6.203, 1.855], [8.683, 1.553, 0.904], [5.605, 1.551, 0.895], [6.193, 4.648, 4.53], [8.083, 4.65, 4.495], [8.689, 6.198, 3.619], [5.636, 6.171, 3.6], [6.167, 3.102, 1.816], [8.05, 3.101, 1.859], [8.698, 4.649, 0.914], [5.582, 4.654, 0.936], [6.199, 1.558, 4.533], [8.142, 1.553, 4.498], [8.692, 3.107, 3.617], [5.578, 3.137, 3.601], [1.236, 3.104, 7.25], [3.112, 3.106, 7.212], [3.708, 4.654, 6.336], [0.687, 4.656, 6.336], [1.224, 1.549, 9.961], [3.102, 1.517, 9.989], [3.703, 3.1, 9.054], [0.644, 3.099, 9.048], [1.247, 6.202, 7.253], [3.134, 6.201, 7.253], [3.695, 1.55, 6.338], [0.7, 1.548, 6.339], [1.22, 4.655, 9.959], [3.105, 4.687, 9.985], [3.699, 0.002, 9.055], [0.641, 0.003, 9.045], [6.182, 3.103, 7.242], [8.062, 3.101, 7.289], [8.683, 4.655, 6.338], [5.605, 4.653, 6.329], [6.193, 1.546, 9.965], [8.083, 1.548, 9.929], [8.689, 3.096, 9.053], [5.636, 3.069, 9.034], [6.167, 6.204, 7.25], [8.05, 6.203, 7.293], [8.698, 1.547, 6.348], [5.582, 1.552, 6.37], [6.199, 4.66, 9.967], [8.142, 4.655, 9.932], [8.692, 0.005, 9.051], [5.578, 0.035, 9.035], [1.226, -0.0, 12.66], [3.123, -0.0, 12.659], [3.711, 1.551, 11.764], [0.638, 1.551, 11.764], [1.226, 4.653, 15.346], [3.123, 4.653, 15.346], [3.711, -0.0, 14.45], [0.638, -0.0, 14.451], [1.226, 3.102, 18.033], [3.123, 3.102, 18.033], [3.711, 4.653, 17.137], [0.638, 4.653, 17.137], [1.226, 1.551, 20.72], [3.123, 1.551, 20.719], [3.711, 3.102, 19.824], [0.638, 3.102, 19.824], [1.226, 3.102, 12.66], [3.123, 3.102, 12.659], [3.711, 4.653, 11.764], [0.638, 4.653, 11.764], [1.226, 1.551, 15.346], [3.123, 1.551, 15.346], [3.711, 3.102, 14.45], [0.638, 3.102, 14.451], [1.226, -0.0, 18.033], [3.123, -0.0, 18.033], [3.711, 1.551, 17.137], [0.638, 1.551, 17.137], [1.226, 4.653, 20.72], [3.123, 4.653, 20.719], [3.711, -0.0, 19.824], [0.638, -0.0, 19.824], [6.196, -0.0, 12.66], [8.093, -0.0, 12.659], [8.681, 1.551, 11.764], [5.608, 1.551, 11.764], [6.196, 4.653, 15.346], [8.093, 4.653, 15.346], [8.681, -0.0, 14.45], [5.608, -0.0, 14.451], [6.196, 3.102, 18.033], [8.093, 3.102, 18.033], [8.681, 4.653, 17.137], [5.608, 4.653, 17.137], [6.196, 1.551, 20.72], [8.093, 1.551, 20.719], [8.681, 3.102, 19.824], [5.608, 3.102, 19.824], [6.196, 3.102, 12.66], [8.093, 3.102, 12.659], [8.681, 4.653, 11.764], [5.608, 4.653, 11.764], [6.196, 1.551, 15.346], [8.093, 1.551, 15.346], [8.681, 3.102, 14.45], [5.608, 3.102, 14.451], [6.196, -0.0, 18.033], [8.093, -0.0, 18.033], [8.681, 1.551, 17.137], [5.608, 1.551, 17.137], [6.196, 4.653, 20.72], [8.093, 4.653, 20.719], [8.681, -0.0, 19.824], [5.608, -0.0, 19.824]]}, "superlattice_after_relaxing": {"cell_A": [[9.94, 0.0, 0.0], [0.0, 6.204, 0.0], [0.0, 0.0, 21.615]], "symbols": ["Al", "N", "Al", "N", "Al", "N", "Ga", "N", "Al", "N", "Al", "N", "Al", "N", "Al", "N", "Al", "N", "Ga", "N", "Al", "N", "Al", "N", "Al", "N", "Ga", "N", "Ga", "N", "Al", "N", "Al", "N", "Al", "N", "Al", "N", "Ga", "N", "Al", "N", "Al", "N", "Al", "N", "Al", "N", "Al", "N", "Ga", "N", "Al", "N", "Al", "N", "Al", "N", "Ga", "N", "Ga", "N", "Al", "N", "Al", "N", "Al", "N", "Al", "N", "Al", "N", "Al", "N", "Al", "N", "Al", "N", "Al", "N", "Al", "N", "Al", "N", "Al", "N", "Al", "N", "Al", "N", "Al", "N", "Al", "N", "Al", "N", "Al", "N", "Al", "N", "Al", "N", "Al", "N", "Al", "N", "Al", "N", "Al", "N", "Al", "N", "Al", "N", "Al", "N", "Al", "N", "Al", "N", "Al", "N", "Al", "N", "Al", "N", "Al", "N"], "positions_A": [[1.238, -0.001, 1.819], [3.117, -0.0, 1.769], [3.71, 1.556, 0.903], [0.695, 1.555, 0.913], [1.227, 4.651, 4.53], [3.105, 4.619, 4.555], [3.706, 6.201, 3.617], [0.649, 6.201, 3.617], [1.249, 3.103, 1.825], [3.137, 3.103, 1.821], [3.71, 4.648, 0.9], [0.693, 4.649, 0.911], [1.224, 1.554, 4.526], [3.11, 1.585, 4.549], [3.703, 3.106, 3.623], [0.643, 3.105, 3.616], [6.184, -0.004, 1.802], [8.065, 6.204, 1.857], [8.685, 1.555, 0.906], [5.603, 1.552, 0.906], [6.197, 4.648, 4.532], [8.087, 4.651, 4.501], [8.693, 6.197, 3.621], [5.64, 6.168, 3.596], [6.17, 3.107, 1.813], [8.052, 3.102, 1.863], [8.685, 4.65, 0.904], [5.602, 4.653, 0.897], [6.203, 1.557, 4.527], [8.147, 1.552, 4.502], [8.695, 3.109, 3.62], [5.581, 3.14, 3.6], [1.241, 3.104, 7.249], [3.118, 3.105, 7.213], [3.712, 4.654, 6.336], [0.692, 4.656, 6.337], [1.216, 1.547, 9.957], [3.097, 1.513, 9.987], [3.706, 3.1, 9.059], [0.647, 3.099, 9.044], [1.252, 6.202, 7.251], [3.139, 6.201, 7.252], [3.701, 1.55, 6.338], [0.704, 1.548, 6.339], [1.212, 4.656, 9.956], [3.102, 4.69, 9.985], [3.702, 0.002, 9.054], [0.642, 0.003, 9.038], [6.186, 3.103, 7.242], [8.066, 3.102, 7.3], [8.688, 4.655, 6.347], [5.608, 4.653, 6.33], [6.207, 1.545, 9.961], [8.101, 1.548, 9.968], [8.693, 3.096, 9.068], [5.644, 3.069, 9.035], [6.172, 6.204, 7.249], [8.053, 6.204, 7.303], [8.701, 1.548, 6.354], [5.587, 1.552, 6.368], [6.215, 4.66, 9.966], [8.165, 4.655, 9.971], [8.694, 0.005, 9.065], [5.585, 0.035, 9.036], [1.225, 0.003, 12.656], [3.118, 0.003, 12.667], [3.708, 1.546, 11.763], [0.631, 1.55, 11.754], [1.223, 4.653, 15.344], [3.119, 4.652, 15.346], [3.707, 0.001, 14.454], [0.634, 0.0, 14.448], [1.222, 3.102, 18.034], [3.117, 3.102, 18.032], [3.706, 4.653, 17.137], [0.634, 4.653, 17.137], [1.234, 1.552, 20.724], [3.127, 1.554, 20.721], [3.709, 3.102, 19.821], [0.635, 3.102, 19.829], [1.225, 3.099, 12.653], [3.119, 3.098, 12.657], [3.697, 4.657, 11.768], [0.643, 4.653, 11.759], [1.222, 1.551, 15.346], [3.118, 1.552, 15.348], [3.706, 3.101, 14.449], [0.635, 3.101, 14.447], [1.222, -0.0, 18.035], [3.118, -0.0, 18.034], [3.706, 1.551, 17.138], [0.634, 1.551, 17.138], [1.234, 4.652, 20.723], [3.126, 4.65, 20.72], [3.708, 0.0, 19.825], [0.636, 0.0, 19.831], [6.193, 0.005, 12.664], [8.09, -0.0, 12.657], [8.679, 1.55, 11.761], [5.608, 1.55, 11.753], [6.191, 4.653, 15.345], [8.089, 4.653, 15.34], [8.678, 0.0, 14.448], [5.604, 0.003, 14.454], [6.192, 3.102, 18.033], [8.089, 3.102, 18.021], [8.677, 4.653, 17.129], [5.604, 4.653, 17.137], [6.181, 1.552, 20.722], [8.074, 1.551, 20.679], [8.679, 3.102, 19.808], [5.6, 3.102, 19.822], [6.193, 3.097, 12.662], [8.09, 3.102, 12.655], [8.692, 4.653, 11.771], [5.588, 4.653, 11.803], [6.192, 1.551, 15.349], [8.089, 1.551, 15.341], [8.678, 3.101, 14.447], [5.604, 3.099, 14.452], [6.191, 0.0, 18.033], [8.089, -0.0, 18.022], [8.678, 1.551, 17.13], [5.603, 1.551, 17.139], [6.182, 4.653, 20.718], [8.073, 4.653, 20.677], [8.679, 0.0, 19.81], [5.6, 0.001, 19.823]]}, "run_times": ["r²SCAN+rVV10 relaxation of a strained layer in VASP, 2 runs (4 to 32 atoms): 80 to 874 s each on 16 vCPUs (AMD EPYC).", "r²SCAN and HSE06 levels of a strained layer in VASP, 2 runs (4 to 32 atoms): 66 to 1,165 s each on 16 vCPUs (AMD EPYC, Intel Xeon).", "r²SCAN levels of a strained layer, without and with spin–orbit coupling, in VASP, 2 runs (4 to 32 atoms): 36 to 662 s each on 16 vCPUs (AMD EPYC).", "r²SCAN relaxation of the superlattice in VASP (128 atoms): 1,007 s on 60 vCPUs (Intel Xeon)."]}